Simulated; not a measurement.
{"formula": "La2Rh3Ga5", "space_group": "Ibam", "property": "Bader charges", "method": {"name": "r²SCAN, with Bader's analysis of the density", "program": "our DFT code", "known_error": "In our tests on over 100 crystals, our DFT code's and VASP's mean charges of an element differed by 0.01 e in the median, and by about 0.3 e at most, in perchlorates, where our DFT code's match a calculation with all the electrons."}, "notes": ["Sites are numbered by element in the order of the structure's list, and are given only where an element's atoms differ by 0.05 e or more.", "A Bader charge is not an oxidation state: in a salt it's usually smaller, and in an alloy it also counts how the atoms share the space.", "Our own script averages the atoms' charges, and gives any maximum of the density on a bond between two like atoms of a non-metal or metalloid to those atoms.", "Electrons between the atoms, as in an electride, count as an atom's unless the density has a maximum there."], "structure": {"cell": {"a": 10.197, "b": 12.787, "c": 5.802}, "sites": [["La", "8j", 0.2257, 0.3635, 0], ["Rh", "4a", 0, 0, 0.25], ["Rh", "8j", 0.0967, 0.6448, 0], ["Ga", "4b", 0.5, 0, 0.25], ["Ga", "8g", 0, 0.2089, 0.25], ["Ga", "8j", 0.1637, 0.0932, 0]], "relaxed_in": "r²SCAN", "starting_structure": "a calculated one from the Alexandria database"}, "values": {"mean_charges_e": {"La": 1.53, "Rh": -0.99, "Ga": -0.02}, "charges_of_unlike_sites_e": {"Rh1": -0.8, "Rh2": -1.09, "Ga1": 0.13, "Ga2": -0.03, "Ga3": -0.08}, "mean_basin_volumes_Å3": {"La": 21.3, "Rh": 21.2, "Ga": 16.6}}, "ground_state": {"method": "r²SCAN", "program": "our DFT code", "energy_above_hull_meV_per_atom": 0, "magnetic_order": "none"}, "run_times": {"this_property": ["Our DFT code, r²SCAN single point with Bader charges (20 atoms, 288 k-points): 27 s on 16 vCPUs (AMD EPYC)."]}}